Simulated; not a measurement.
{"formula": "Rb2NpBr4F2", "space_group": "C2/m", "property": "band gap", "method": {"name": "HSE06, without phonons or spin–orbit coupling", "program": "dft", "known_error": "We have no test on such magnets, and in our tests on four magnetic dioxides of actinides HSE06 missed the measured gap by 0.3 eV on average."}, "notes": ["Whether the gap is direct is judged in the zone of the magnetic cell, which is twice as large as the crystal's primitive cell and folds its bands.", "Spin–orbit coupling, which is left out, splits a partly filled f shell, and may change this gap markedly.", "The remaining notes are on the crystal's structure and ground state.", "A partly filled 5f shell has several states in r²SCAN, and a calculation can end in one that is up to 0.1 eV per atom above the lowest, with another gap and another ranking of the magnetic orders.", "The ground state's moments on neptunium are the spins alone, without the orbital moments that spin–orbit coupling brings. The real moments on neptunium, and their order, may be quite different, or they may vanish.", "r²SCAN puts the filled 5f levels of neptunium too high and the empty ones too low, so the real gap may be much wider than r²SCAN's, as it was by 1.5 to 2 eV in our tests of three dioxides.", "r²SCAN+rVV10 can choose the wrong magnetic order, or give one to a crystal that really has none."], "values": {"band_gap_eV": 3.2, "gap_type": "indirect, but nearly direct", "least_direct_gap_eV": 3.21, "band_gap_with_spin_orbit_eV": null}, "structure": {"cell": {"a": 11.848, "b": 7.872, "c": 5.85, "beta": 101.69}, "sites": [["Rb", "4i", 0.3309, 0, 0.6747], ["Np", "2a", 0, 0, 0], ["Br", "8j", 0.1056, 0.2591, 0.7905], ["F", "4i", 0.1408, 0, 0.2801]], "relaxed_in": "r²SCAN+rVV10", "starting_structure": "a calculated one from the Alexandria database"}, "ground_state": {"method": "r²SCAN+rVV10", "program": "dft", "energy_above_hull_meV_per_atom": 35, "band_gap_eV": 1.78, "band_gap_with_spin_orbit_eV": 1.64, "magnetic_order": "antiferromagnetic"}, "notes_on_the_results": {"notes": ["HSE06 with spin–orbit coupling isn't set up here for magnets. The change that the coupling makes in r²SCAN+rVV10 would leave a gap of 3.06 eV, but what it does to this partly filled shell there needn't hold in HSE06."]}, "run_times": {"this_property": ["HSE06 single point with band energies, 2 runs (18 atoms, 18 k-points, bands at 6 k-points, spin-polarised): 4.2 to 6.4 min each on 32 vCPUs (AMD EPYC).", "PBEsol+U single point, 2 runs (18 atoms, 6 k-points, spin-polarised): 23 s to 4.4 min each on 4 vCPUs (Intel Xeon).", "PBEsol+U search for the lowest filling of the orbitals (18 atoms, 6 k-points, spin-polarised, light settings): 82 s on 4 vCPUs (AMD EPYC).", "Together these used 6.1 vCPU-hours."]}}